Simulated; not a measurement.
{"formula": "AgSn5Te6", "space_group": "C2/m", "property": "electric field gradients and quadrupole couplings", "method": {"name": "r²SCAN+rVV10", "program": "dft", "known_error": "In our tests on 74 crystals, 83 quadrupole couplings of various elements lay typically 10% from the measured ones, and within 25% four times in five, though small ones can be far off."}, "notes": ["The gradients are for atoms at rest. Vzz is the tensor's principal value of largest size. A site's number counts its element's sites in the structure's order.", "Spin–orbit coupling is left out, which can move the gradients at and beside Sn and Te. In our tests it moved some heavy elements' by next to nothing, and Bi's in Bi₂Se₃ by over half."], "caution": "Some of these results are doubtful; see the notes after them.", "structure": {"cell": {"a": 7.622, "b": 13.204, "c": 7.609, "beta": 109.27}, "sites": [["Ag", "2a", 0, 0, 0], ["Sn", "2d", 0, 0.5, 0.5], ["Sn", "4g", 0, 0.3367, 0], ["Sn", "4h", 0, 0.1717, 0.5], ["Te", "4i", 0.2421, 0, 0.7558], ["Te", "8j", 0.2447, 0.1636, 0.2452]], "relaxed_in": "r²SCAN+rVV10", "starting_structure": "a calculated one from the Alexandria database"}, "values": {"sites": {"Ag": {"Vzz_1e21_V_per_m2": -0.86, "asymmetry": 0.13, "Vzz_axis": "towards a neighbouring Te"}, "Sn1": {"Vzz_1e21_V_per_m2": 1.16, "asymmetry": 0.36}, "Sn2": {"Vzz_1e21_V_per_m2": null}, "Sn3": {"Vzz_1e21_V_per_m2": -0.61, "asymmetry": 0.44}, "Te1": {"Vzz_1e21_V_per_m2": -5.86, "asymmetry": 0.19}, "Te2": {"Vzz_1e21_V_per_m2": -5.65, "asymmetry": 0.41}}}, "ground_state": {"method": "r²SCAN+rVV10", "program": "dft", "energy_above_hull_meV_per_atom": 13, "magnetic_order": "none"}, "notes_on_the_results": {"notes": ["In 10²¹ V/m², Vzz comes out as +0.31 (asymmetry 0.16) at Sn2. That isn't given as a value, since it changes much with the k-points.", "By Löwdin's projections, Ag's d orbitals hold 9.90 electrons, and dxy + dx²−y² − (dxz + dyz)/2 − dz² is 0.00, with z along the axis of Vzz. These counts move charge from anions to cations, so they compare only between sites with like neighbours, and to about 0.03 electron. A positive imbalance makes Vzz more positive, but uneven p orbitals, which aren't counted, often outweigh it.", "At Sn1, Sn3, Te1 and Te2, a coarser mesh of k-points may change the gradient by up to a quarter, or by 0.04 × 10²¹ V/m² where it is small."]}, "run_times": {"this_property": ["r²SCAN+rVV10 single point with electric field gradients, 2 runs (12 atoms): 22 s (294 k-points) and 29 s (576 k-points) on 16 vCPUs (AMD EPYC).", "r²SCAN+rVV10 single point (12 atoms, 294 k-points): 31 s on 16 vCPUs (AMD EPYC).", "Together these used 22 vCPU-minutes."]}}